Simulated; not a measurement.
{"formula": "DyTiO3Cl", "space_group": "C2/m", "property": "elastic stiffness", "method": {"name": "r²SCAN, from the stresses under strains of about 1% with the atoms relaxed, at 0 K", "program": "our DFT code", "known_error": "In our tests of r²SCAN on semiconductors and insulators without moments, the bulk modulus was typically 6% from the measured one (167 crystals), and the shear modulus 4%, mostly too high (57)."}, "notes": ["The constants are the independent ones, in Voigt's notation, with x along a and y in the plane of a and b.", "The first three moduli are a polycrystal's, as Hill's means of Reuss's and Voigt's bounds, and they give the sound speeds and the Debye temperature. The hydrostatic bulk modulus is a single crystal's, in the limit of zero pressure. The minimum conductivity is Cahill's estimate of what vibrations alone would carry in the same solid fully disordered, at high temperature, and isn't the crystal's.", "An elastically stable crystal can still have unstable vibrations.", "With 4f held in the core, any softening from those electrons' order or their response to a strain is left out. In our tests on 19 such crystals of trivalent lanthanides, eight of them elements, the bulk modulus was typically 4% from the measured one.", "The remaining notes are on the crystal's structure and ground state.", "Dy is calculated as trivalent, with its 4f electrons held in the core, so their moment and levels are left out. Its PAW file is pslibrary's, regenerated with an added f projector that was set by agreement with VASP.", "The gap in r²SCAN is usually too narrow, but the 4f levels that are left out, above all Pr's and Tb's, can really lie inside a wide gap, and make the real one narrower still."], "values": {"bulk_modulus_GPa": 103, "shear_modulus_GPa": 44.4, "young_modulus_GPa": 117, "poisson_ratio": 0.31, "elastically_stable": true, "elastic_constants_GPa": {"C11": 187, "C12": 86.3, "C13": 67.7, "C22": 216, "C23": 59.7, "C33": 135, "C44": 39.1, "C55": 47.3, "C66": 38.5, "C15": -28.1, "C25": 6.1, "C35": -6.5, "C46": 5.4}, "density_g_per_cm3": 5.47, "hydrostatic_bulk_modulus_GPa": 99.4, "bulk_modulus_bounds_GPa": [99.4, 107], "shear_modulus_bounds_GPa": [42.3, 46.6], "universal_anisotropy_index": 0.59, "bulk_over_shear_modulus": 2.33, "young_moduli_along_x_y_z_GPa": [120, 161, 105], "linear_compressibilities_along_x_y_z_per_TPa": [2.87, 1.98, 5.21], "longitudinal_sound_speed_km_per_s": 5.45, "transverse_sound_speed_km_per_s": 2.85, "mean_sound_speed_km_per_s": 3.19, "debye_temperature_K": 386, "minimum_lattice_thermal_conductivity_W_per_m_K": 1.0}, "structure": {"cell": {"a": 9.758, "b": 3.886, "c": 9.818, "beta": 106.74}, "sites": [["Dy", "4i", 0.222, 0, 0.2043], ["Ti", "4i", 0.3811, 0, 0.57], ["O", "4i", 0.1684, 0, 0.4351], ["O", "4i", 0.3502, 0, 0.7483], ["O", "4i", 0.4222, 0, 0.3757], ["Cl", "4i", 0.113, 0, 0.9041]], "relaxed_in": "r²SCAN", "starting_structure": "a calculated one from the Materials Project"}, "ground_state": {"method": "r²SCAN", "program": "our DFT code", "energy_above_hull_meV_per_atom": 0, "magnetic_order_without_4f_moments": "none"}, "run_times": {"this_property": ["Our DFT code, r²SCAN relaxation in a fixed cell for the elastic constants, 9 runs (12 atoms, 120 k-points): from 10 s (3 steps) to 20 s (6 steps) on 16 vCPUs (AMD EPYC), summing to 2.4 min."]}}